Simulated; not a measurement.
{"formula": "Y2RhPdGa4", "space_group": "Amm2", "property": "plasma frequency and Fermi velocity", "method": {"name": "r²SCAN", "program": "The DFT code and BoltzTraP2 26.3.1", "known_error": "In our tests on 28 metals, its plasma frequencies missed the measured ones by 13% in the median and were mostly too high, most of all in the magnets Fe and FeSn, at 1.7 and 2.6 times the measured."}, "notes": ["BoltzTraP2 interpolated the bands from 630 irreducible k-points. The sums over the Fermi surface are at 300 K, without spin–orbit coupling. The plasma frequency is Drude's, unscreened. All electrons are taken to have one mean free path λ, which isn't calculated. Correlations that make electrons heavier are left out."], "structure": {"cell": {"a": 6.615, "b": 4.35, "c": 10.122}, "sites": [["Y", "2a", 0, 0, 0], ["Y", "2b", 0.5, 0, 0.1676], ["Rh", "2a", 0, 0, 0.2861], ["Pd", "2b", 0.5, 0, 0.8798], ["Ga", "4c", 0.1936, 0, 0.7146], ["Ga", "4c", 0.3042, 0, 0.4504]], "relaxed_in": "r²SCAN", "starting_structure": "a calculated one from the Open Quantum Materials Database"}, "values": {"plasma_frequency_eV": 4.33, "rms_fermi_velocity_1e5_m_per_s": 5.02, "resistivity_times_mean_free_path_1e-16_ohm_m2": 14.3, "lowest_plasma_frequency_eV": 3.6, "highest_plasma_frequency_eV": 4.96, "resistivity_times_mean_free_path_along_best_axis_1e-16_ohm_m2": 10.9, "resistivity_times_mean_free_path_along_worst_axis_1e-16_ohm_m2": 20.8}, "ground_state": {"method": "r²SCAN", "program": "dft", "energy_above_hull_meV_per_atom": 14, "magnetic_order": "none"}, "notes_on_the_results": {"notes": ["The plasma frequency is 4.96 eV along b, 4.32 along c and 3.60 along a, with a root mean square of 4.33. On their own k-mesh, these sums have 0.52 states per eV and atom at the Fermi level.", "The resistivity times λ is 10.9 × 10⁻¹⁶ Ω m² along b, 14.2 along c and 20.8 along a, with a harmonic mean of 14.3."]}, "run_times": {"this_property": ["r²SCAN single point with band energies (8 atoms, 288 k-points, bands at 108 k-points): 24 s on 4 vCPUs (AMD EPYC).", "r²SCAN single point with band energies, 4 runs (8 atoms, 288 k-points): from 14 s (bands at 240 k-points) to 23 s (bands at 320 k-points) on 16 vCPUs (AMD EPYC), summing to 73 s.", "BoltzTraP2, band interpolation and Boltzmann transport, 3 runs (8 atoms, 6 bands): from 5 s (108 irreducible k-points) to 7 s (630 irreducible k-points) on 4 vCPUs (Intel Xeon), summing to 17 s.", "Together these used 22 vCPU-minutes."]}}